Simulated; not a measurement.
{"formula": "In2Te5", "space_group": "C2/c", "property": "orbital make-up of the electronic states", "method": {"name": "r²SCAN+rVV10, with Löwdin's projections of the states", "program": "our DFT code", "known_error": "In our tests on 61 crystals, our DFT code and VASP agreed within 0.05 eV on a centre and 1 point on a share nine times in ten, but another choice of orbitals often changes a share by 10 to 60% of itself, and typically moves a centre by 0.1 eV, or by 0.3 for an early metal's d and 0.7 for a metal's p."}, "notes": ["Our DFT code projects the states on free atoms' orbitals, made orthogonal by Löwdin's method, and our own script averages over energy, so counts and shares are approximate.", "A shell's centre is the mean energy of the middle 80% of its filled states, over all its element's atoms, and its marks are the means around their 10% and 90% points. Its count includes its share of the bonds, so a formally empty shell has one too.", "Energies are from the valence-band top, and states are counted down to −17 eV. A shell may have gaps between its marks, so its centre is a mean and needn't be a level. Weight in a distant band can pull a mark far out, and the centre too.", "The shares of the highest filled and the lowest empty state are means over any states that are degenerate with them. Those within 0.3 eV can differ, since a flatter band nearby can outweigh that state.", "The rest of the states lies in shells that aren't named, such as most elements' outer s, or in no orbital, as between the atoms.", "These states are calculated without spin–orbit coupling, which would split In 5p and Te 5p.", "The remaining notes are on the crystal's structure and ground state.", "Without spin–orbit coupling, a narrow gap in r²SCAN+rVV10 of a compound of Sb, Te, Hg or Tl can be too wide as well as too narrow."], "values": {"filled_shells": {"In 5s": {"electrons_per_atom": 1.1, "centre_eV": -5.8, "lower_mark_eV": -11.1, "upper_mark_eV": -3.2}, "In 5p": {"electrons_per_atom": 1.7, "centre_eV": null, "lower_mark_eV": null, "upper_mark_eV": -1.4}, "Te 5s": {"electrons_per_atom": 1.8, "centre_eV": -10.73, "lower_mark_eV": -12.3, "upper_mark_eV": -6.2}, "Te 5p": {"electrons_per_atom": 4.2, "centre_eV": -2.35, "lower_mark_eV": -5.1, "upper_mark_eV": -0.6}}, "shares_within_0.3_eV_of_the_valence_band_top_percent": {"Te 5p": 89, "Te 5s": 5, "In 5p": 2, "In 5s": 1, "the rest": 2}, "shares_within_0.3_eV_of_the_conduction_band_bottom_percent": {"Te 5p": 57, "In 5s": 29, "In 5p": 7, "Te 5s": 3, "the rest": 4}, "shares_of_the_highest_filled_state_percent": {"Te 5p": 91, "In 5p": 3, "Te 5s": 2, "In 5s": 2, "the rest": 1}, "shares_of_the_lowest_empty_state_percent": {"Te 5p": 51, "In 5s": 34, "In 5p": 6, "Te 5s": 4, "the rest": 4}}, "structure": {"cell": {"a": 16.639, "b": 4.333, "c": 41.328, "beta": 100}, "sites": [["In", "8f", 0.0067, 0.0285, 0.4441], ["In", "8f", 0.1357, 0.4711, 0.6112], ["In", "8f", 0.2027, 0.4279, 0.7789], ["Te", "4e", 0, 0.0925, 0.25], ["Te", "8f", 0.038, 0.0277, 0.1264], ["Te", "8f", 0.0572, 0.4604, 0.8012], ["Te", "8f", 0.0907, 0.4727, 0.5405], ["Te", "8f", 0.1708, 0.0058, 0.4691], ["Te", "8f", 0.1854, 0.4306, 0.7081], ["Te", "8f", 0.1856, 0.4579, 0.9187], ["Te", "8f", 0.1984, 0.0061, 0.3679]], "relaxed_in": "r²SCAN+rVV10", "starting_structure": "a calculated one from the Alexandria database"}, "ground_state": {"method": "r²SCAN+rVV10", "program": "our DFT code", "energy_above_hull_meV_per_atom": 0, "magnetic_order": "none"}, "notes_on_the_results": {"notes": ["Part of In 5p lies far down, among the s bands, which pull its lower mark down to −11.3 eV, and can pull its centre too, which comes out at −4.68 eV, so neither is given as a value."]}, "run_times": {"this_property": ["Our DFT code, r²SCAN+rVV10 single point with density of states (42 atoms, 6×6×6 k-mesh, 13×13×13 k-mesh for the density of states): 2.0 h on 16 vCPUs (Intel Xeon)."]}}